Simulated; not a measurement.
{"formula": "Fe5Pd", "space_group": "Cmmm", "property": "electric field gradients and quadrupole couplings", "method": {"name": "r²SCAN", "program": "our DFT code", "known_error": "In our tests on 74 crystals, none a known magnet or with a U, 83 quadrupole couplings lay typically 10% from the measured ones, but small ones can be far off, and in four salts with nearly degenerate d orbitals Fe's Mössbauer splittings were mostly 1.6 to 3 times too large."}, "notes": ["The gradients are for atoms at rest. Vzz is the tensor's principal value of largest size. A coupling is the size of eQVzz/h, for the isotope's tabulated quadrupole moment Q (Stone, IAEA, INDC(NDS)-0833, 2021). A site's number counts its element's sites in the structure's order.", "The gradient at Pd is what is left of large parts that cancel. In our repeats of gradients over 0.3 × 10²¹ V/m² that passed our other checks, our DFT code's and VASP's sizes differed by over a quarter at 3 of 36 sites of Pd and 12 of 55 of Pt.", "The gradients are those of the magnetic state, whose order, uneven filling of the orbitals or slight distortion can give a site a gradient or an asymmetry that the structure's symmetry forbids. Where it makes a site's atoms differ, the largest is given. An NQR line leaves out the hyperfine field of that order, which would split it.", "The remaining notes are on the crystal's structure and ground state.", "r²SCAN puts the magnetic metals Cr, Fe and Co too low in energy beside many of their compounds, so one that has been made can seem unstable, most of all where that element is among its competing phases.", "r²SCAN can give a metal moments that are too large, or that the real one lacks, and can choose the wrong order."], "caution": "Some of these results are doubtful; see the notes after them.", "structure": {"cell": {"a": 2.973, "b": 12.293, "c": 4.112}, "sites": [["Fe", "2a", 0, 0, 0], ["Fe", "4i", 0, 0.332, 0], ["Fe", "4j", 0, 0.1717, 0.5], ["Pd", "2c", 0.5, 0, 0.5]], "relaxed_in": "r²SCAN", "starting_structure": "a calculated one from the Alexandria database"}, "values": {"sites": {"Fe1": {"Vzz_1e21_V_per_m2": 3.7, "asymmetry": 0.52}, "Fe2": {"Vzz_1e21_V_per_m2": -1.39, "asymmetry": 0.12}, "Fe3": {"Vzz_1e21_V_per_m2": -1.11, "asymmetry": 0.9}, "Pd": {"Vzz_1e21_V_per_m2": 3.47, "asymmetry": 0.05, "Vzz_axis": "along a", "isotope": "105Pd", "quadrupole_coupling_size_MHz": 55.4, "highest_NQR_line_MHz": 16.6}}}, "ground_state": {"method": "r²SCAN", "program": "our DFT code", "energy_above_hull_meV_per_atom": 29, "magnetic_order": "ferromagnetic"}, "notes_on_the_results": {"notes": ["By Löwdin's projections, Pd's d orbitals hold 9.29 electrons, and dxy + dx²−y² − (dxz + dyz)/2 − dz² is −0.04, with z along the axis of Vzz. These counts move charge from anions to cations, so they compare only between sites with like neighbours, and to about 0.03 electron. A positive imbalance makes Vzz more positive, but uneven p orbitals, which aren't counted, often outweigh it.", "At Fe1, Fe2 and Fe3, a coarser mesh of k-points may change the gradient by up to a quarter, or by 0.04 × 10²¹ V/m² where it is small.", "Where the asymmetry is near 1, Vzz's sign and axis say little."]}, "run_times": {"this_property": ["Our DFT code, r²SCAN single point with electric field gradients, 2 runs (6 atoms, spin-polarised): 42 s (2,352 k-points) and 80 s (5,346 k-points) on 16 vCPUs (AMD EPYC).", "Our DFT code, r²SCAN single point (6 atoms, 1,120 k-points, spin-polarised): 90 s on 4 vCPUs (AMD EPYC).", "Together these used 39 vCPU-minutes."]}}